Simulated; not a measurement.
{"formula": "Ga2TeSe2", "space_group": "I4_1md", "property": "refractive index and optical absorption", "method": {"name": "r²SCAN+rVV10 by independent particles, moved to HSE06's gap, without excitons, local fields, phonons or spin–orbit coupling", "program": "dft", "known_error": "In our tests on 54 crystals with direct gaps over 1.2 eV, it missed the refractive index measured below the gap by 3% on average, while Abbe numbers were about a quarter too high, and absorption near the edge was often only half the measured."}, "notes": ["If p, d or f levels of Te form a band edge, spin–orbit coupling mixes them, which can brighten a weak or forbidden transition, though not one that parity forbids.", "The onsets share the error of HSE06's gap. In our tests on 150 semiconductors to which it gave 1 to 4 eV, HSE06 missed the measured gap by 0.3 eV on average, and was up to about 1 eV too narrow in ionic ones.", "The remaining notes are on the crystal's structure and ground state.", "The gap in r²SCAN+rVV10 is typically 20 to 30% too narrow, by our tests.", "With spin–orbit coupling a gap in r²SCAN+rVV10 is usually too narrow, so it needn't be nearer the real one than the gap without."], "caution": "Some of these results are doubtful; see the notes after them.", "values": {"refractive_index_at_long_wavelengths": 2.58, "electronic_permittivity": 6.66, "refractive_index_at_589_nm": 2.78, "refractive_index_at_589_nm_by_polarisation": {"across c": 2.79, "along c": 2.77}, "birefringence_at_long_wavelengths": 0.001, "birefringence_at_589_nm": 0.021, "abbe_number": null, "onset_of_direct_absorption_at_1_per_μm_eV": 2.84, "onset_above_band_gap_eV": 0.31, "onset_of_direct_absorption_at_10_per_μm_eV": 3.28, "direct_absorption_at_589_nm_per_μm": 0, "efficiency_of_an_ideal_solar_cell_0.5_μm_thick_by_direct_absorption_percent": 6.4}, "structure": {"cell": {"a": 7.279, "c": 10.676}, "sites": [["Ga", "8b", 0, 0.2252, 0], ["Te", "4a", 0, 0, 0.5994], ["Se", "8b", 0, 0.2496, 0.2255]], "relaxed_in": "r²SCAN+rVV10", "starting_structure": "a calculated one from the Materials Project"}, "ground_state": {"method": "r²SCAN+rVV10", "program": "dft", "energy_above_hull_meV_per_atom": 0, "magnetic_order": "none"}, "notes_on_the_results": {"notes": ["Every transition is moved up by 0.52 eV, which makes the least direct gap 2.67 eV, as in HSE06. The band gap in HSE06 is 2.52 eV, and without phonons nothing is absorbed between the two.", "The transition across r²SCAN+rVV10's least direct gap, at Γ, is weak: its Kane energy 2|p|²/m is 0.15 eV, as a mean over polarisations (0.00 across c and 0.44 along c). Several states lie at each end, and the Kane energy is summed over those at one end. The first transition at that point whose mean Kane energy is 1 eV or more lies 0.17 eV higher.", "The polarisations' onsets lie close together: their spread, from where one reaches 1 per μm to where all do, is 0.04 eV.", "Up to 10 eV, the mean ε₂, smoothed, has peaks of 13 at 5.0 eV and 11 at 6.0 eV.", "The mean index rises by 0.1964 from 656 to 486 nm, for an Abbe number of 9.1, which doesn't count, since the crystal absorbs at or near those wavelengths.", "Sunlight (AM1.5G) offers 5.9 mA/cm² above the band gap of 2.52 eV, of which a film 500 nm thick on a mirror, with no reflection at its front, absorbs 3.1. With only the radiative loss of a perfect absorber with that gap, a film's efficiency would be 6.4%.", "Spin–orbit coupling, which is left out, narrows the least direct gap by 0.25 eV, and may move the onsets by as much."]}, "run_times": {"this_property": ["HSE06 single point with band energies (10 atoms, 75 k-points, bands at 1 k-point): 1.7 min on 16 vCPUs (AMD EPYC).", "r²SCAN+rVV10 single point with independent-particle optics, 2 runs (10 atoms, 75 k-points): 47 s (1 k-point for the optics, 19 empty bands) and 6.0 min (51 empty bands) on 4 vCPUs (AMD EPYC).", "Together these used 54 vCPU-minutes."]}}